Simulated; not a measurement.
{"formula": "MgFe2", "space_group": "P6_3/mmc", "property": "magnetic ground state among collinear orders", "method": {"name": "r²SCAN", "program": "dft", "known_error": "On metals of V to Ni other than oxides and halides in our tests, it told rightly whether a magnet has a net moment or is an antiferromagnet in 82 of 96, made strong magnets' net moments 14% too large on average, and gave moments to 13 of 22 that have no magnetic order. Its competing phases and elements may have used any of our builds. Put on one zero, their energies agreed within 0.13 meV per atom in nine of ten, but about one magnetic run in fifty ended in another state."}, "notes": ["The moments are spins alone, and a site's is that within a sphere whose radius is about 0.4 of its atom's shortest bond.", "A label such as Fe1 counts that element's sites, in the structure's order.", "Moments that are too large can reverse the polarisation's sign, as they do in iron.", "r²SCAN puts the magnetic metals Cr, Fe and Co too low in energy beside many of their compounds, so one that has been made can seem unstable, most of all where that element is among its competing phases.", "In our tests r²SCAN made most magnetic metals' net moments too large, a few by over half. A weak moment can be several times too large, and even a large one may not be real."], "caution": "Some of these results are doubtful; see the notes after them.", "values": {"magnetic_order": "ferromagnetic", "kind_of_order_is_decided_in_this_method": false, "net_moment_μB_per_formula_unit": 4.94, "magnetisation_T": 1.33, "site_moments_μB": {"Mg": -0.16, "Fe1": 2.6, "Fe2": 2.73}, "spin_polarisation_at_fermi_level_percent": -21, "list_of_orders": [{"order": "parallel spins", "energy_meV_per_magnetic_atom": 0}, {"order": "spins opposed in none of the Fe1–Fe2 pairs at 2.47 Å, none of the Fe2–Fe2 pairs at 2.47 Å and 2/3 at 2.52 Å", "energy_meV_per_magnetic_atom": 11.4}, {"order": "spins opposed in half of the Fe1–Fe2 pairs at 2.47 Å, none of the Fe2–Fe2 pairs at 2.47 Å and none at 2.52 Å", "energy_meV_per_magnetic_atom": 50}, {"order": "spins opposed in all of the Fe1–Fe2 pairs at 2.47 Å, none of the Fe2–Fe2 pairs at 2.47 Å and 2/3 at 2.52 Å", "energy_meV_per_magnetic_atom": 240}]}, "structure": {"cell": {"a": 4.991, "c": 8.05}, "sites": [["Mg", "4f", "1/3", "2/3", 0.0608], ["Fe", "2a", 0, 0, 0], ["Fe", "6h", 0.8348, 0.6696, 0.25]], "relaxed_in": "r²SCAN", "starting_structure": "a calculated one from the Open Quantum Materials Database"}, "ground_state": {"method": "r²SCAN", "program": "dft", "energy_above_hull_meV_per_atom": 149}, "notes_on_the_results": {"notes": ["By their coarse meshes of k-points, the list's energies can be several meV off.", "The polarisation is averaged over about 0.1 eV, and is negative since it favours the minority spin.", "The magnetic order is undecided, since the lowest states are too close to rank with confidence. One of them has opposed spins and no net moment, and the values are for another.", "This is the lowest state found from 11 collinear starts. The list's distances and energies, per Fe, are from rougher runs with fewer k-points, on the structure relaxed from parallel spins. With the two compared states relaxed and with the full k-points, the best other state lies 0.4 meV per Fe higher. The list leaves out further states, from +87 up.", "The best other state, which lay at +11.4 meV per Fe in the rougher runs, has relaxed into a structure that differs from the ground state's by a strain of up to 1.9% and shifts of up to 0.04 Å. A start with parallel spins that is relaxed from there reaches no clearly lower form."]}}